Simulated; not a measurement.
{"formula": "AuS3Br", "space_group": "P1", "property": "orbital make-up of the electronic states", "method": {"name": "r²SCAN+rVV10, with Löwdin's projections of the states", "program": "our DFT code", "known_error": "In our tests on 61 crystals, our DFT code and VASP agreed within 0.05 eV on a centre and 1 point on a share nine times in ten, but another choice of orbitals often changes a share by 10 to 60% of itself, and typically moves a centre by 0.1 eV, or by 0.3 for an early metal's d and 0.7 for a metal's p."}, "notes": ["Our DFT code projects the states on free atoms' orbitals, made orthogonal by Löwdin's method, and our own script averages over energy, so counts and shares are approximate.", "A shell's centre is the mean energy of the middle 80% of its filled states, over all its element's atoms, and its marks are the means around their 10% and 90% points. Its count includes its share of the bonds, so a formally empty shell has one too.", "Energies are from the valence-band top, and states are counted down to −12 eV, or −17 for S 3p and Br 4p. A shell may have gaps between its marks, so its centre is a mean and needn't be a level. Weight in a distant band can pull a mark far out, and the centre too.", "The shares of the highest filled and the lowest empty state are means over any states that are degenerate with them. Those within 0.3 eV can differ, since a flatter band nearby can outweigh that state.", "The rest of the states lies in shells that aren't named, such as most elements' outer s, or in no orbital, as between the atoms. Most metals' empty p shells aren't projected on, so their neighbours' counts and shares take in part of that weight.", "These states are calculated without spin–orbit coupling, which would split Au 5d and Br 4p.", "The remaining notes are on the crystal's structure and ground state.", "In our tests on compounds of Rh, Ir, Pd, Pt or Au with oxygen or a halogen, the gap in r²SCAN+rVV10 was typically 30 to 50% narrower than HSE06's, which may itself be too wide."], "caution": "The crystal's structure or ground state is in some doubt; see the notes after the results.", "structure": {"cell": {"a": 4.336, "b": 5.295, "c": 6.086, "alpha": 82.78, "beta": 73.31, "gamma": 74.83}, "sites": [["Au", "1a", 0, 0, 0], ["S", "1a", 0.425, 0.587, 0.5558], ["S", "1a", 0.6543, 0.8698, 0.5556], ["S", "1a", 0.942, 0.6994, 0.7911], ["Br", "1a", 0.1841, 0.266, 0.2095]], "relaxed_in": "r²SCAN+rVV10", "starting_structure": "a calculated one from the Alexandria database"}, "values": {"filled_shells": {"Au 5d": {"electrons_per_atom": 9.6, "centre_eV": -2.64, "lower_mark_eV": -4.6, "upper_mark_eV": -1.2}, "S 3p": {"electrons_per_atom": 4.0, "centre_eV": null, "lower_mark_eV": null, "upper_mark_eV": -1.0}, "Br 4p": {"electrons_per_atom": 5.5, "centre_eV": -2.05, "lower_mark_eV": -4.3, "upper_mark_eV": -0.6}}, "shares_within_0.3_eV_of_the_valence_band_top_percent": {"Br 4p": 35, "S 3p": 32, "Au 5d": 23, "the rest": 10}, "shares_within_0.3_eV_of_the_conduction_band_bottom_percent": {"S 3p": 74, "Au 5d": 2, "Br 4p": 2, "the rest": 21}, "shares_of_the_highest_filled_state_percent": {"Br 4p": 34, "S 3p": 33, "Au 5d": 21, "the rest": 12}, "shares_of_the_lowest_empty_state_percent": {"S 3p": 75, "Au 5d": 3, "the rest": 22}}, "ground_state": {"method": "r²SCAN+rVV10", "program": "our DFT code", "energy_above_hull_meV_per_atom": 86, "magnetic_order": "none"}, "notes_on_the_results": {"notes": ["Part of S 3p lies far down, among the s bands, which pull its lower mark down to −8.9 eV, and can pull its centre too, which comes out at −4.13 eV, so neither is given as a value.", "The remaining notes are on the crystal's structure and ground state.", "The crystal's relaxation moved far from the starting structure."]}, "run_times": {"this_property": ["Our DFT code, r²SCAN+rVV10 single point with density of states (5 atoms, 150 k-points, 1,540-point k-mesh for the density of states): 29 s on 16 vCPUs (Intel Xeon)."]}}